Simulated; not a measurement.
{"formula": "Cu(O2)F", "space_group": "Pmn2_1", "property": "Bader charges", "method": {"name": "r²SCAN, with Bader's analysis of the density", "program": "our DFT code", "known_error": "In our tests on over 100 crystals, our DFT code's and VASP's mean charges of an element differed by 0.01 e in the median, and by about 0.3 e at most, in perchlorates, where our DFT code's match a calculation with all the electrons."}, "notes": ["A Bader charge is not an oxidation state: in a salt it's usually smaller, and in an alloy it also counts how the atoms share the space.", "Our own script averages the atoms' charges, and gives any maximum of the density on a bond between two like atoms of a non-metal or metalloid to those atoms.", "The remaining notes are on the crystal's structure and ground state.", "r²SCAN can choose the wrong magnetic order, or give one to a crystal that really has none."], "caution": "The crystal's structure or ground state is in some doubt; see the notes after the results.", "structure": {"cell": {"a": 3.094, "b": 5.77, "c": 4.612}, "sites": [["Cu", "2a", 0, 0.206, 0], ["O", "2a", 0, 0.3977, 0.3384], ["O", "2a", 0, 0.622, 0.3078], ["F", "2a", 0, 0.9854, 0.6762]], "relaxed_in": "r²SCAN", "starting_structure": "a calculated one from the Alexandria database"}, "values": {"mean_charges_e": {"Cu": 1.32, "O": -0.3, "F": -0.72}, "mean_basin_volumes_Å3": {"Cu": 8.6, "O": 10.3, "F": 11.9}}, "ground_state": {"method": "r²SCAN", "program": "our DFT code", "energy_above_hull_meV_per_atom": 138, "magnetic_order": "antiferromagnetic"}, "notes_on_the_results": {"notes": ["The remaining notes are on the crystal's structure and ground state.", "Without a U, the gap in r²SCAN of a compound with moments on an open d shell can be several times too narrow."]}, "run_times": {"this_property": ["Our DFT code, r²SCAN single point with Bader charges (8 atoms, 432 k-points, spin-polarised): 2.1 min on 4 vCPUs (Intel Xeon)."]}}